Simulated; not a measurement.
{"formula": "Cs2CuSbCl6", "space_group": "Fm-3m", "property": "relaxed structure and formation energy", "method": {"name": "r²SCAN+rVV10", "program": "dft"}, "notes": ["A learned potential took the relaxation's first steps, and DFT finished it. No distortion of lower symmetry was looked for, except any that an order of spins or orbitals brings, so the crystal may be unstable against one.", "The values with spin–orbit coupling rest on a further run, with no atom moved. All the others leave it out.", "The hull is built from a list of measured and predicted phases of these elements, in the same method. Most of those were relaxed by a learned potential and then loosely by DFT, which in a few left the potential's cell as it was.", "In our tests the cohesive energies of 22 transition metals missed by 0.4 eV per atom on average, and a compound carries its elements' errors in proportion.", "The formation energy is relative to bcc Cs, fcc Cu, rhombohedral Sb and Cl₂ molecules.", "Our list of phases has no other structure of this formula, so none was compared.", "The relaxed crystal is itself among the listed phases, one from the Materials Project.", "r²SCAN binds monovalent Cu in halides too weakly against divalent Cu and the metal, by 0.3 to 0.5 eV for each Cu atom in our tests against measurement. So it makes the real CuCl, CuBr and CuI unstable, and halides with less Cu too stable.", "r²SCAN+rVV10 puts Cu's and Ag's filled d levels too high, so such a compound's gap is typically 1 to 2 eV too narrow, and can close."], "values": {"formation_energy_eV_per_atom": -1.563, "energy_above_hull_meV_per_atom": 17, "cohesive_energy_eV_per_atom": 3.2, "band_gap_eV": 0.83, "gap_is_direct": false, "least_direct_gap_eV": 1.87, "density_g_per_cm3": 4.02, "volume_Å3_per_atom": 27.42, "magnetic_order": "none", "formation_energy_with_spin_orbit_eV_per_atom": -1.559, "band_gap_with_spin_orbit_eV": 0.81, "least_direct_gap_with_spin_orbit_eV": 1.83, "dimensions_of_bonding": 3, "is_polar": false, "nearest_neighbours_Å": {"Cu–Cl": 2.49, "Sb–Cl": 2.67, "Cs–Cl": 3.65}, "neighbours": {"Cs": "12 Cl at 3.65 Å [CsCl₁₂ cuboctahedron]", "Cu": "6 Cl at 2.49 Å [CuCl₆ octahedron]", "Sb": "6 Cl at 2.67 Å [SbCl₆ octahedron]", "Cl": "1 Cu at 2.49 Å, 1 Sb at 2.67 Å (Cu–Cl–Sb 180°) and 4 Cs at 3.65 Å"}, "lowest_mixture_of_other_formulas": [{"formula": "Cs4CuSb2Cl12", "space_group": "C2/m", "share_of_atoms": 0.95, "formation_energy_eV_per_atom": -1.663, "structure_is_from": "the Materials Project"}, {"formula": "Cu", "share_of_atoms": 0.05}], "energy_above_that_mixture_meV_per_atom": 17}, "measured": ["Measured on Cs2CuSbCl6 (double perovskite, Fm-3m): optical gap 1.5 eV (film, 298 K, direct, UV-Vis Tauc plot)."], "structure": {"cell": {"a": 10.313}, "sites": [["Cs", "8c", 0.25, 0.25, 0.25], ["Cu", "4a", 0, 0, 0], ["Sb", "4b", 0.5, 0.5, 0.5], ["Cl", "24e", 0.2415, 0, 0]], "relaxed_in": "r²SCAN+rVV10", "before_relaxation": {"source": "a calculated one from the Open Quantum Materials Database", "space_group": "Fm-3m", "cell": {"a": 10.448}, "sites": [["Cs", "8c", 0.25, 0.25, 0.25], ["Cu", "4a", 0, 0, 0], ["Sb", "4b", 0.5, 0.5, 0.5], ["Cl", "24e", 0.2423, 0, 0]]}}, "notes_on_the_results": {"notes": ["Through its 6 Cl, Cu shares corners with 6 Sb. Through its 6 Cl, Sb shares corners with 6 Cu. That count leaves out Cs.", "No moments survive from a start with parallel spins.", "The band gap is indirect, from X to L. The least direct gap lies at a point near k = (0.7, 0.49, 0.31). Here k is in the reciprocal axes of the conventional cell."], "on_the_method": {"known_error": "On compounds with a large volume per atom in our tests, it missed measured formation enthalpies by 0.06 eV per atom and volumes by 1.7% on average. Its competing phases and elements may have used any of our builds. Put on one zero, their energies agreed within 0.13 meV per atom in nine of ten, but about one magnetic run in fifty ended in another state."}}, "run_times": {"relaxation_and_ground_state": ["The learned potential PET-MAD, first guess at the structure, which DFT may not use (10 atoms): 15 s on 4 vCPUs (Intel Xeon).", "r²SCAN+rVV10 single point, 3 runs (10 atoms): from 7 s (5×5×5 k-mesh) to 11 s (3×3×3 k-mesh) on 4 vCPUs (Intel Xeon), summing to 29 s.", "r²SCAN+rVV10 relaxation (10 atoms, 3×3×3 k-mesh, 5 steps): 7 s on 4 vCPUs (Intel Xeon).", "r²SCAN+rVV10 single point with band energies, 6 runs (10 atoms, 4×4×4 k-mesh): from 11 s to 19 s (both of those: bands at 15 k-points) on 4 vCPUs (Intel Xeon), summing to 86 s.", "r²SCAN+rVV10+SOC single point with band energies (10 atoms, 3×3×3 k-mesh, bands at 10 k-points): 7 s on 16 vCPUs (Intel Xeon).", "Together these used 11 vCPU-minutes."]}}